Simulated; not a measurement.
{"formula": "FrRb3I4", "space_group": "Cmmm", "property": "refractive index and optical absorption", "method": {"name": "r²SCAN+rVV10 by independent particles, moved to HSE06's gap, without excitons, local fields, phonons or spin–orbit coupling", "program": "dft", "known_error": "In our tests on 54 crystals with direct gaps over 1.2 eV, it missed the refractive index measured below the gap by 3% on average, while Abbe numbers were about a quarter too high, and absorption near the edge was often only half the measured."}, "notes": ["The onsets rest on HSE06's gap, which is too narrow in such halides, and leave out excitons, which lower a real edge and so take back part of that error. In our tests on five, that gap lay from 1.5 eV under the measured edge of absorption to 0.3 above it.", "The remaining notes are on the crystal's structure and ground state.", "Nearly all the compounds of Fr from which the hull is built are copies of like elements' compounds, so a missing competing phase is likelier than usual.", "The gap of a halide in r²SCAN+rVV10 is typically 25 to 35% too narrow, by our tests.", "With spin–orbit coupling a gap in r²SCAN+rVV10 is usually too narrow, so it needn't be nearer the real one than the gap without."], "caution": "Some of these results are doubtful; see the notes after them.", "structure": {"cell": {"a": 10.558, "b": 14.886, "c": 5.246}, "sites": [["Fr", "2a", 0, 0, 0], ["Rb", "2b", 0.5, 0, 0], ["Rb", "4f", 0.25, 0.25, 0.5], ["I", "4h", 0.2643, 0, 0.5], ["I", "4i", 0, 0.257, 0]], "relaxed_in": "r²SCAN+rVV10", "starting_structure": "a guess, made by putting other elements into another crystal's structure, with its cell estimated from like compounds, by learned potentials and a fit to DFT's volumes"}, "values": {"refractive_index_at_long_wavelengths": 1.7, "electronic_permittivity": 2.91, "refractive_index_at_589_nm": 1.74, "birefringence_at_long_wavelengths": 0.002, "birefringence_at_589_nm": 0.002, "abbe_number": 27, "onset_of_direct_absorption_at_1_per_μm_eV": 4.8, "onset_above_band_gap_eV": 0.03, "onset_of_direct_absorption_at_10_per_μm_eV": 5.59, "direct_absorption_at_589_nm_per_μm": 0, "efficiency_of_an_ideal_solar_cell_0.5_μm_thick_by_direct_absorption_percent": 0.0}, "ground_state": {"method": "r²SCAN+rVV10", "program": "dft", "energy_above_hull_meV_per_atom": 21, "magnetic_order": "none"}, "notes_on_the_results": {"notes": ["Every transition is moved up by 0.51 eV, which makes the least direct gap 4.77 eV, as in HSE06. That is also its band gap.", "The transition across r²SCAN+rVV10's least direct gap, at Γ, is allowed: its Kane energy 2|p|²/m is 7.04 eV, as a mean over polarisations (6.8 along a, 7.4 along b and 6.9 along c). That is summed over the 3 transitions within about 0.03 eV of the lowest.", "The polarisations' onsets lie close together: their spread, from where one reaches 1 per μm to where all do, is 0.02 eV.", "Up to 12 eV, the mean ε₂, smoothed by 0.1 eV, has peaks of 4.6 at 7.0 eV and 4.9 at 8.7 eV.", "Spin–orbit coupling, which is left out, narrows the least direct gap by 0.36 eV, and may move the onsets by as much."]}, "run_times": {"this_property": ["HSE06 single point with band energies (8 atoms, 12 k-points, bands at 4 k-points): 16 s on 16 vCPUs (Intel Xeon).", "r²SCAN+rVV10 single point with independent-particle optics, 2 runs (8 atoms, 54 k-points): 48 s (1 k-point for the optics, 30 empty bands) and 6.7 min (67 empty bands, k·p interpolation between the k-points) on 4 vCPUs (Intel Xeon).", "Together these used 34 vCPU-minutes."]}}